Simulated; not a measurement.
{"material": "amorphous SiO₂/largely crystalline HfO₂ with an oxide layer of 75% Ti and 25% Y", "family": "dipole layers between amorphous silica and largely crystalline hafnia", "design": {"dopant": "Ti", "codopant": "Y", "share": 25}, "added_cations_1e14_per_cm2": {"Ti": 5.44, "Y": 1.81}, "method": "Learned potentials made this structure. NEP89 quenched the two films, and PET-MAD relaxed them, and then, with every mass set to 25 u, melted the middle of the stack at 5000 K, held it at 3200 K for 4.5 ps, cooled it to 1400 K in 9 ps and then to 100 K, and relaxed it. r²SCAN at 500 eV (PAW, Γ point, dipole correction) then relaxed it for up to 12 steps, towards 0.12 eV/Å. Atoms tagged 0 stayed where the potentials put them, and those tagged 2 moved as one body. The undoped stacks' and crystalline oxides' values were calculated beforehand in the DFT code, with the same PAW files. A threshold shift is the vacuum step of a blank, which is the same stack with a layer of HfO₂, less this stack's.", "check_against_measurements": "This method missed its check: for six elements, differences between mean shifts were 0.32 V off, where 0.25 was allowed and predicting no change gives 0.44. That supports a large change's direction, and not its size. The other quantities are unchecked. Measured with Ti alone, in other stacks: about +0.25 V for 1 nm of its oxide (Maeng et al., Applied Physics Letters 96, 082905, 2010). Measured with Y alone, in other stacks: −0.14 V for 0.1 nm of its oxide, and −0.22 V for 0.7 nm (Zheng et al., IEEE Transactions on Electron Devices, 2022).", "limits": "There is no silicon channel, gate metal or fixed charge, and the layer was put at the interface by hand. The potentials have no explicit long-range electrostatics. PET-MAD's energies favour large dipoles more than r²SCAN's do, so it probably exaggerates differences between layers. The slab's free faces can set its gap. The melt's height is fixed by an assumed volume for each oxide, which the added thickness mostly repeats.", "note": "This is one small glass. Its step scatters from glass to glass by 0.6 to 1.2 V, depending on the layer, so only the mean of many is a prediction. A state's shares are as the DFT code divides it among the atoms, and another division would give other shares.", "zero_of_the_shifts": "The blank only adds HfO₂ to HfO₂, which should shift nothing, yet its vacuum step lies 0.26 ± 0.05 V from that of the stack with no layer, for an unknown cause. So the zero of these shifts is unsure by about that much, and those from the blank were mostly more negative than the measured ones. This layer's mean shift is negative from the blank and positive from the stack with no layer, so the calculation doesn't show which way it moves a threshold.", "threshold_shift_of_all_cells_V": {"mean": -0.105, "standard_error": 0.063, "cells": 127, "mean_from_the_stack_with_no_layer": 0.158}, "r2SCAN": {"vacuum_step_hafnia_less_silica_eV": -1.349, "slab_gap_eV": 3.467, "highest_filled_state_shares": {"O": 0.94, "Si": 0.0, "Hf": 0.04, "Ti": 0.02, "Y": 0.0}, "lowest_empty_state_shares": {"O": 0.2, "Si": 0.01, "Hf": 0.05, "Ti": 0.75, "Y": 0.0}, "threshold_shift_V": -1.037, "largest_force_left_eV_per_angstrom": 0.079, "dopants": {"Ti": {"effective_coordination_number": 4.31, "oxygen_bond_angstrom": 1.864, "share_of_its_oxygens_on_Si": 0.26, "share_of_its_oxygens_on_Hf": 0.67}, "Y": {"effective_coordination_number": 5.83, "oxygen_bond_angstrom": 2.273, "share_of_its_oxygens_on_Si": 0.62, "share_of_its_oxygens_on_Hf": 0.46}}, "Si_O_Si_bridges": 42, "oxygens_on_one_Si": 12, "O_O_bonds": 0}, "structure_from_the_learned_potentials": {"cell_angstrom": [10.5, 10.5, 29.0], "elements": "O Si Si Si O O O Si O O O Si Si O Si O Si Si Si O Si O O Si O O O Si Si O O O O O Si O O Si O O Si O O O O Si O O Si O O O O Si O Si O O O Si Si O O Si O O O O O O O O Hf O O Hf O O O O Hf O O Hf Hf O Hf O O O Hf O Hf O O O O O Hf O Hf O O O Hf O O Hf O O Hf Hf O O Hf O O O O Hf Hf O O O O Hf O Hf O O Hf O O O Hf O O O Hf O Hf O O Hf Ti Ti O O Y Ti O O O Y O O O O Ti O O O Ti O Ti O O", "tags": "11100011111001000110111001011001110001011000001100101011000001110010000121212211121221122211111221212111221211112122221122111122221211222222112111111111111111111111111", "positions_angstrom": [[6.912, 0.083, 18.279], [4.232, 4.774, 11.142], [6.717, 6.963, 9.106], [1.159, 3.825, 5.951], [6.919, 7.622, 5.966], [6.469, 1.469, 6.188], [10.222, 4.018, 9.854], [10.393, 2.607, 10.651], [10.02, 1.183, 16.53], [7.942, 0.365, 11.158], [4.173, 9.072, 10.921], [8.874, 3.632, 6.276], [10.361, 4.846, 8.451], [3.537, 9.66, 14.391], [3.841, 4.795, 5.754], [1.033, 4.197, 7.537], [7.846, 0.888, 6.865], [7.26, 1.17, 9.906], [4.33, 10.388, 10.004], [4.77, 3.497, 5.355], [7.377, 4.39, 10.687], [9.915, 1.324, 9.741], [10.494, 5.896, 13.643], [8.081, 8.376, 6.85], [1.217, 0.791, 8.187], [3.562, 1.018, 10.872], [1.856, 8.238, 7.368], [3.966, 8.069, 14.341], [0.39, 0.053, 9.348], [8.982, 2.022, 6.569], [10.392, 9.069, 8.82], [5.871, 4.496, 11.338], [6.185, 7.552, 10.524], [4.229, 1.841, 14.38], [2.26, 1.358, 7.085], [3.602, 4.779, 7.353], [3.718, 9.927, 8.578], [9.532, 10.332, 15.748], [2.317, 4.683, 5.162], [7.459, 2.806, 10.155], [2.086, 1.046, 11.458], [7.567, 8.204, 8.409], [1.594, 2.268, 5.936], [10.159, 4.002, 5.324], [4.715, 6.122, 5.433], [6.066, 3.047, 6.238], [3.934, 6.358, 10.917], [5.738, 0.628, 9.856], [0.318, 7.854, 7.844], [0.245, 6.421, 8.617], [8.107, 9.575, 15.899], [8.157, 9.908, 6.309], [10.392, 9.043, 16.406], [4.162, 3.597, 8.296], [1.471, 2.466, 10.991], [4.792, 7.664, 11.363], [7.372, 3.883, 5.714], [3.384, 2.216, 7.897], [7.768, 0.681, 8.451], [3.17, 9.232, 7.201], [5.41, 7.195, 6.442], [3.882, 3.968, 9.798], [7.449, 5.556, 9.526], [3.09, 0.711, 14.413], [5.585, 6.609, 7.958], [2.811, 0.039, 6.308], [1.236, 10.337, 10.739], [9.612, 7.793, 6.723], [8.996, 4.578, 7.599], [4.389, 8.449, 6.511], [5.712, 3.369, 7.81], [1.886, 3.307, 17.842], [4.168, 0.017, 23.409], [1.973, 3.898, 14.852], [5.64, 0.018, 22.024], [0.518, 1.836, 18.249], [2.876, 8.775, 23.782], [8.161, 7.017, 21.83], [0.757, 5.691, 16.343], [6.985, 8.729, 20.204], [3.503, 3.122, 16.17], [8.164, 3.518, 21.831], [4.882, 6.924, 18.425], [4.168, 3.518, 23.412], [6.752, 5.271, 22.316], [1.751, 8.802, 20.179], [0.478, 5.28, 18.3], [5.636, 7.019, 22.022], [0.069, 1.767, 23.832], [0.069, 8.769, 23.835], [8.335, 3.506, 19.647], [9.771, 7.021, 17.981], [3.098, 3.55, 19.664], [7.07, 1.713, 20.285], [1.722, 5.139, 20.022], [2.915, 0.019, 21.824], [5.316, 8.767, 23.837], [4.69, 4.491, 15.291], [9.42, 3.518, 23.413], [4.857, 7.728, 12.979], [1.502, 5.272, 22.31], [9.503, 1.573, 19.557], [9.492, 5.362, 19.824], [2.188, 1.306, 15.641], [1.506, 1.77, 22.309], [0.384, 7.021, 22.019], [1.907, 7.048, 18.298], [6.756, 1.768, 22.317], [4.259, 8.758, 20.078], [6.676, 5.429, 17.205], [5.658, 8.812, 18.579], [8.387, 7.06, 19.633], [5.64, 3.519, 22.025], [7.013, 5.402, 20.053], [1.504, 8.77, 22.308], [0.389, 0.02, 22.019], [0.067, 5.269, 23.835], [5.314, 5.269, 23.838], [4.404, 10.319, 18.165], [3.068, 0.016, 19.68], [9.418, 7.019, 23.412], [8.166, 0.012, 21.832], [4.306, 5.169, 20.17], [1.739, 1.833, 20.091], [9.819, 3.582, 18.15], [8.218, 0.051, 19.797], [2.913, 3.52, 21.828], [9.423, 0.016, 23.411], [8.127, 5.271, 23.786], [8.129, 1.77, 23.787], [0.686, 8.638, 18.4], [2.873, 5.274, 23.781], [4.156, 4.135, 17.942], [9.535, 8.949, 19.567], [6.754, 8.768, 22.315], [2.909, 7.028, 21.826], [0.388, 3.521, 22.02], [2.877, 1.771, 23.781], [4.165, 7.02, 23.41], [5.317, 1.768, 23.838], [3.306, 6.94, 19.772], [6.855, 5.055, 13.917], [8.127, 8.768, 23.788], [6.08, 5.997, 15.47], [8.663, 7.876, 16.505], [5.651, 5.058, 18.634], [9.766, 2.317, 12.152], [7.098, 1.882, 13.305], [0.451, 2.342, 14.466], [1.434, 5.71, 14.716], [2.037, 0.945, 13.098], [9.262, 3.675, 14.533], [3.653, 4.145, 12.456], [5.447, 3.396, 13.455], [6.668, 3.309, 18.543], [4.284, 1.826, 19.695], [5.03, 7.709, 15.513], [1.522, 10.495, 18.246], [5.686, 1.576, 18.42], [7.412, 7.802, 17.881], [9.632, 0.339, 14.174], [5.028, 1.972, 16.863], [8.466, 1.077, 12.753], [8.427, 4.701, 11.864], [8.777, 5.106, 13.687], [2.677, 7.095, 14.426], [8.179, 6.727, 15.245]]}, "structure_after_r2SCAN": {"cell_angstrom": [10.5, 10.5, 29.0], "elements": "O Si Si Si O O O Si O O O Si Si O Si O Si Si Si O Si O O Si O O O Si Si O O O O O Si O O Si O O Si O O O O Si O O Si O O O O Si O Si O O O Si Si O O Si O O O O O O O O Hf O O Hf O O O O Hf O O Hf Hf O Hf O O O Hf O Hf O O O O O Hf O Hf O O O Hf O O Hf O O Hf Hf O O Hf O O O O Hf Hf O O O O Hf O Hf O O Hf O O O Hf O O O Hf O Hf O O Hf Ti Ti O O Y Ti O O O Y O O O O Ti O O O Ti O Ti O O", "tags": "11100011111001000110111001011001110001011000001100101011000001110010000121212211121221122211111221212111221211112122221122111122221211222222112111111111111111111111111", "positions_angstrom": [[6.569, 0.102, 18.137], [4.178, 4.821, 11.097], [6.709, 6.972, 9.109], [1.159, 3.825, 5.951], [6.919, 7.622, 5.966], [6.469, 1.469, 6.188], [10.201, 4.03, 9.853], [10.342, 2.61, 10.63], [9.762, 1.228, 16.408], [7.853, 0.356, 11.094], [4.226, 9.124, 10.927], [8.874, 3.632, 6.276], [10.361, 4.846, 8.451], [3.391, 9.684, 14.348], [3.841, 4.795, 5.754], [1.033, 4.197, 7.537], [7.846, 0.888, 6.865], [7.206, 1.21, 9.864], [4.306, 10.431, 9.995], [4.77, 3.497, 5.355], [7.32, 4.405, 10.662], [9.888, 1.322, 9.723], [10.291, 6.035, 13.573], [8.081, 8.376, 6.85], [1.217, 0.791, 8.187], [3.513, 1.025, 10.887], [1.856, 8.238, 7.368], [3.806, 8.095, 14.314], [0.367, 0.056, 9.33], [8.982, 2.022, 6.569], [10.392, 9.069, 8.82], [5.81, 4.513, 11.289], [6.178, 7.54, 10.543], [4.047, 1.87, 14.282], [2.26, 1.358, 7.085], [3.602, 4.779, 7.353], [3.718, 9.927, 8.578], [9.297, 10.374, 15.633], [2.317, 4.683, 5.162], [7.439, 2.832, 10.122], [2.021, 1.045, 11.436], [7.567, 8.204, 8.409], [1.594, 2.268, 5.936], [10.159, 4.002, 5.324], [4.715, 6.122, 5.433], [6.066, 3.047, 6.238], [3.897, 6.403, 10.836], [5.666, 0.746, 9.793], [0.318, 7.854, 7.844], [0.245, 6.421, 8.617], [7.854, 9.651, 15.76], [8.157, 9.908, 6.309], [10.12, 9.085, 16.31], [4.162, 3.597, 8.296], [1.416, 2.468, 10.973], [4.764, 7.679, 11.349], [7.372, 3.883, 5.714], [3.384, 2.216, 7.897], [7.768, 0.681, 8.451], [3.17, 9.232, 7.201], [5.41, 7.195, 6.442], [3.832, 3.969, 9.783], [7.436, 5.563, 9.504], [2.93, 0.731, 14.37], [5.585, 6.609, 7.958], [2.811, 0.039, 6.308], [1.208, 10.327, 10.714], [9.612, 7.793, 6.723], [8.996, 4.578, 7.599], [4.389, 8.449, 6.511], [5.712, 3.369, 7.81], [1.537, 3.35, 17.731], [3.796, 0.038, 23.279], [1.758, 3.959, 14.727], [5.268, 0.04, 21.894], [0.181, 1.878, 18.162], [2.503, 8.796, 23.651], [7.788, 7.038, 21.7], [0.499, 5.715, 16.238], [6.614, 8.751, 20.063], [3.253, 3.194, 16.069], [7.791, 3.539, 21.701], [4.551, 6.934, 18.316], [3.796, 3.539, 23.282], [6.38, 5.292, 22.186], [1.4, 8.818, 20.065], [0.14, 5.298, 18.183], [5.263, 7.04, 21.892], [-0.303, 1.789, 23.702], [-0.304, 8.79, 23.704], [7.991, 3.531, 19.527], [9.446, 7.051, 17.859], [2.747, 3.578, 19.547], [6.681, 1.709, 20.147], [1.366, 5.166, 19.901], [2.542, 0.04, 21.693], [4.944, 8.788, 23.707], [4.494, 4.535, 15.212], [9.048, 3.539, 23.282], [4.73, 7.706, 12.975], [1.129, 5.294, 22.18], [9.128, 1.597, 19.425], [9.126, 5.392, 19.693], [2.002, 1.353, 15.568], [1.133, 1.791, 22.179], [0.012, 7.042, 21.889], [1.579, 7.08, 18.185], [6.383, 1.789, 22.187], [3.905, 8.792, 19.923], [6.423, 5.463, 17.138], [5.301, 8.833, 18.411], [8.028, 7.092, 19.503], [5.268, 3.54, 21.895], [6.652, 5.442, 19.949], [1.132, 8.792, 22.178], [0.017, 0.041, 21.888], [-0.306, 5.291, 23.705], [4.941, 5.29, 23.708], [4.056, 10.36, 18.028], [2.724, 0.04, 19.553], [9.046, 7.04, 23.282], [7.794, 0.033, 21.701], [3.962, 5.183, 20.058], [1.37, 1.875, 19.976], [9.47, 3.609, 18.04], [7.852, 0.065, 19.672], [2.54, 3.542, 21.698], [9.05, 0.037, 23.281], [7.754, 5.292, 23.655], [7.757, 1.792, 23.656], [0.354, 8.661, 18.303], [2.5, 5.295, 23.651], [3.819, 4.174, 17.831], [9.177, 8.973, 19.444], [6.381, 8.79, 22.185], [2.536, 7.049, 21.696], [0.015, 3.542, 21.889], [2.504, 1.792, 23.65], [3.793, 7.041, 23.28], [4.944, 1.789, 23.708], [2.967, 6.963, 19.654], [6.704, 5.058, 13.877], [7.754, 8.789, 23.658], [5.876, 6.028, 15.398], [8.367, 7.954, 16.407], [5.324, 5.086, 18.536], [9.679, 2.334, 12.114], [6.99, 1.939, 13.205], [0.28, 2.369, 14.36], [1.214, 5.772, 14.634], [1.888, 0.932, 13.058], [9.124, 3.725, 14.494], [3.572, 4.222, 12.41], [5.312, 3.403, 13.419], [6.312, 3.349, 18.464], [3.912, 1.851, 19.564], [4.85, 7.768, 15.514], [1.179, 10.525, 18.152], [5.348, 1.586, 18.319], [7.088, 7.869, 17.743], [9.48, 0.34, 14.065], [4.764, 2.029, 16.746], [8.344, 1.092, 12.671], [8.355, 4.719, 11.844], [8.614, 5.154, 13.66], [2.508, 7.138, 14.389], [7.943, 6.781, 15.161]]}, "run_times": ["melt and quench of 2 cells with the learned potential PET-MAD, 64 runs (167 atoms): 3,027 to 7,310 s each on 4 vCPUs (AMD EPYC, Intel Xeon).", "r²SCAN relaxation, 128 runs (167 atoms): 113 to 884 s each on 16 vCPUs (AMD EPYC, Intel Xeon).", "HSE06 single point, 4 runs (167 atoms): 478 to 940 s each on 16 vCPUs (AMD EPYC, Intel Xeon)."]}